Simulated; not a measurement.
{"formula": "BiCuPtS3", "space_group": "P2_12_12_1", "property": "piezoelectric response", "method": {"name": "r²SCAN, from the Berry phases and stresses of strained cells, the Born charges and the vibrations at Γ, at 0 K", "program": "dft", "known_error": "In our tests of r²SCAN on three crystals like wurtzite, d₃₃ was 2 to 20% from the measured one, and a soft crystal's coefficients, or those whose electrons' and atoms' parts largely cancel, can be much further off."}, "notes": ["The coefficients are the independent ones of one domain, in Voigt's notation, with x along a and y in the plane of a and b. e is for a held strain, and d for a free crystal. Both change sign in the inverted crystal.", "The remaining notes are on the crystal's structure and ground state.", "The ground state's band edges weren't searched for again with spin–orbit coupling, so its gap with that may be too wide. The ground state's two gaps alone don't show whether spin–orbit coupling has inverted the bands.", "r²SCAN puts Cu's and Ag's filled d levels too high, so such a compound's gap is typically 0.6 to 1.1 eV too narrow, and can close.", "With spin–orbit coupling a gap in r²SCAN is usually too narrow, unless the bands are inverted, so it needn't be nearer the real one than the gap without."], "caution": "Some of these results are doubtful; see the notes after them.", "structure": {"cell": {"a": 4.951, "b": 7.755, "c": 12.642}, "sites": [["Bi", "4a", 0.0901, 0.1191, 0.1307], ["Cu", "4a", 0.0226, 0.119, 0.4389], ["Pt", "4a", 0.0049, 0.6324, 0.7496], ["S", "4a", 0.2342, 0.6357, 0.9127], ["S", "4a", 0.2392, 0.1266, 0.9109], ["S", "4a", 0.2379, 0.3809, 0.704]], "relaxed_in": "r²SCAN", "starting_structure": "a calculated one from the Materials Project"}, "values": {"largest_longitudinal_e_C_per_m2": 0.0, "largest_longitudinal_d_pC_per_N": 0.9, "largest_shear_d_pC_per_N": 9.3, "size_of_hydrostatic_d_pC_per_N": 0.0, "largest_longitudinal_g_mV_m_per_N": 3.8, "largest_thickness_coupling_k2_percent": 0.0, "largest_shear_thickness_coupling_k2_percent": 0.1, "largest_clamped_film_e31f_C_per_m2": 0.19, "largest_harvesting_figure_GPa": 0.15, "e_C_per_m2": {"e14": -0.19, "e25": 0.11, "e36": 0.07}, "d_pC_per_N": {"d14": -9.3, "d25": 2.7, "d36": 1.7}, "elastic_constants_GPa": {"C11": 81.0, "C12": 51.9, "C13": 65.4, "C22": 109, "C23": 60.5, "C33": 115, "C44": 19.9, "C55": 39.6, "C66": 41.6}}, "ground_state": {"method": "r²SCAN", "program": "dft", "energy_above_hull_meV_per_atom": 0, "magnetic_order": "none"}, "notes_on_the_results": {"notes": ["The longitudinal e is largest in size along (x, y, z) = (0.58, 0.58, 0.58), at 0.00 C/m². Of that, −0.05 comes from the electrons with the atoms held, and +0.05 from the atoms' shifts.", "A plate's most nearly longitudinal thickness vibration has a coupling k² of under 0.1%, however the plate is cut. A shear thickness vibration's k² is up to 0.1%, with the normal along (x, y, z) = (0.61, 0.57, 0.56). Its motion is along (x, y, z) = (0.79, −0.32, −0.53), with an e of 0.07 C/m² in size and a stiffness at zero field of 18.8 GPa. The static permittivity along that normal is 27.7.", "In a film that its substrate holds in the plane, the transverse coefficient e₃₁,f, which is the charge on its faces for a stretch in the plane, is up to 0.19 C/m² in size, with the film's normal along (x, y, z) = (0.94, 0.26, 0.24). With that normal, e₃₁,f is −0.19 C/m² for a stretch along (x, y, z) = (−0.35, 0.65, 0.67), against +0.17 for one across that. Of the −0.19, −0.04 comes from the electrons with the atoms held, and −0.15 from the atoms' shifts, to which the vibration at 58 cm⁻¹ (78% Bi and 12% Cu, by kinetic energy) gives −0.19. The harvesting figure e₃₁,f²/ε is up to 0.15 GPa, with the normal along (x, y, z) = (0.94, 0.27, 0.22), where the film's relative permittivity is 27.0.", "In size, the largest longitudinal d is 0.9 pC/N, along (x, y, z) = (0.58, 0.58, 0.58). The largest voltage coefficient g of a plate with electrodes on its faces, which is d over the free crystal's permittivity, both along its normal, is 3.8 mV m/N, along (x, y, z) = (0.58, 0.58, 0.56). The largest shear coefficient of any cut is 9.3 pC/N in size, with the field along a, and the shear in the plane normal to the field. The crystal isn't polar, so an equal pressure on all sides gives no polarisation.", "The electrons' and the atoms' parts largely cancel, so e and the figures that follow from it are rough.", "Spin–orbit coupling may invert the bands, and these values, which leave it out, could then be far off."]}, "run_times": {"this_property": ["r²SCAN DFPT Γ-point phonons, permittivity and Born charges with their ground state (24 atoms, 96 k-points, 288-point k-mesh for the density and further k-points of its own for the field's response): 14 min on 16 vCPUs (AMD EPYC).", "r²SCAN single point with Berry-phase polarisation, 7 runs (24 atoms, 216 k-points): 49 to 67 s each on 16 vCPUs (AMD EPYC), summing to 6.9 min.", "Together these used 5.7 vCPU-hours."]}}